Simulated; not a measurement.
{"formula": "LaV(PO4)2", "space_group": "C2/m", "property": "band gap", "method": {"name": "HSE06, without phonons or spin–orbit coupling", "program": "dft", "known_error": "In our tests on seven magnetic oxides of Ti or V, HSE06's gap was 0.9 to 2.2 eV wider than the measured one."}, "notes": ["Whether the gap is direct is judged in the zone of the magnetic cell, which is twice as large as the crystal's primitive cell and folds its bands.", "Excitations within a partly filled d shell can absorb light far below this gap.", "The remaining notes are on the crystal's structure and ground state.", "r²SCAN+U can choose the wrong magnetic order, or give one to a crystal that really has none.", "With a U, an order of the d orbitals can distort a crystal far more than it really does."], "structure": {"cell": {"a": 8.865, "b": 5.116, "c": 6.794, "beta": 90.98}, "sites": [["La", "2a", 0, 0, 0], ["V", "2c", 0, 0, 0.5], ["P", "4i", 0.3337, 0, 0.2365], ["O", "4i", 0.1713, 0, 0.3073], ["O", "4i", 0.3324, 0, 0.0118], ["O", "8j", 0.0816, 0.2548, 0.6919]], "relaxed_in": "r²SCAN+U (U = 1 eV on V)", "starting_structure": "a calculated one from the Alexandria database"}, "values": {"band_gap_eV": 3.24, "gap_type": "indirect, but nearly direct", "least_direct_gap_eV": 3.26, "sizes_of_the_largest_moments_within_atomic_spheres_μB": {"V": 1.54}}, "ground_state": {"method": "r²SCAN+U", "program": "dft", "energy_above_hull_meV_per_atom": 44, "band_gap_eV": 1.59, "magnetic_order": "antiferromagnetic"}, "notes_on_the_results": {"notes": ["The remaining notes are on the crystal's structure and ground state.", "The crystal's relaxation began in space group P-3m1 with 12 atoms in the primitive cell, and didn't keep that symmetry."]}, "run_times": {"this_property": ["HSE06 single point with band energies (24 atoms, 36 k-points, bands at 5 k-points, spin-polarised): 87 s on 16 vCPUs (AMD EPYC)."]}}